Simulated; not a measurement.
{"formula": "KCu2TcBr8", "space_group": "P-1", "property": "refractive index and optical absorption", "method": {"name": "r²SCAN+rVV10 by independent particles, moved to HSE06's gap, without excitons, local fields, phonons or spin–orbit coupling", "program": "dft", "known_error": "We have no test on magnets, and in our tests on 54 other crystals with direct gaps over 1.2 eV, it missed the refractive index measured below the gap by 3% on average."}, "notes": ["The onsets share the error of HSE06's gap. In our one test on a magnet of a 4d or 5d metal HSE06's gap was about 2 eV wider than the measured one, and in 44 magnetic insulators of 3d metals it missed by 0.7 eV on average.", "The remaining notes are on the crystal's structure and ground state.", "r²SCAN binds monovalent Cu in halides too weakly against divalent Cu and the metal, by 0.3 to 0.5 eV for each Cu atom in our tests against measurement. So it makes the real CuCl, CuBr and CuI unstable, and halides with less Cu too stable.", "Without a U, the gap in r²SCAN+rVV10 of a compound with moments on an open d shell can be several times too narrow.", "r²SCAN+rVV10 can choose the wrong magnetic order, or give one to a crystal that really has none."], "caution": "Some of these results are doubtful; see the notes after them.", "values": {"refractive_index_at_long_wavelengths": 2.49, "electronic_permittivity": 6.22, "refractive_index_at_589_nm": 2.16, "refractive_index_at_589_nm_by_polarisation": {"at 24° from c": 1.86, "at 31° from b": 2.09, "at 34° from a": 2.59}, "birefringence_at_long_wavelengths": 0.419, "birefringence_at_589_nm": 0.722, "abbe_number": null, "onset_of_direct_absorption_at_1_per_μm_eV": 0.91, "onset_above_band_gap_eV": 0.03, "onset_of_direct_absorption_at_10_per_μm_eV": 0.98, "direct_absorption_at_589_nm_per_μm": 12, "efficiency_of_an_ideal_solar_cell_0.5_μm_thick_by_direct_absorption_percent": 28.2}, "structure": {"cell": {"a": 6.354, "b": 6.791, "c": 8.603, "alpha": 70.52, "beta": 81.05, "gamma": 82.77}, "sites": [["K", "1a", 0, 0, 0], ["Cu", "2i", 0.4788, 0.5182, 0.8124], ["Tc", "1g", 0, 0.5, 0.5], ["Br", "2i", 0.0876, 0.5073, 0.7778], ["Br", "2i", 0.1538, 0.8427, 0.361], ["Br", "2i", 0.358, 0.3014, 0.4581], ["Br", "2i", 0.4926, 0.7773, 0.9486]], "relaxed_in": "r²SCAN+rVV10", "starting_structure": "a calculated one from the Alexandria database"}, "ground_state": {"method": "r²SCAN+rVV10", "program": "dft", "energy_above_hull_meV_per_atom": 40, "magnetic_order": "antiferromagnetic"}, "notes_on_the_results": {"notes": ["Every transition is moved up by 0.56 eV, which makes the least direct gap 0.91 eV, as in HSE06. The band gap in HSE06 is 0.88 eV, and without phonons nothing is absorbed between the two.", "The transition across r²SCAN+rVV10's least direct gap is weak: its Kane energy 2|p|²/m is 0.04 eV, as a mean over polarisations. No transition at that point up to 3.0 eV higher has a mean Kane energy of 1 eV. But absorption is strong just above that gap, so the transition across the least direct gap doesn't describe the edge.", "Some polarisation reaches 1 per μm at 0.91 eV, and at 1.01 eV all of them do, a spread of 0.11 eV. The first polarisation lies at 34° from c and the last at 8° from a, 88° apart.", "Up to 8 eV, the mean ε₂, smoothed by 0.1 eV, has peaks of 4.2 at 1.0 eV, 2.7 at 2.5 eV, 3.2 at 3.5 eV and 2.6 at 6.3 eV.", "Light of 589 nm lies above the direct gap, so the index there is the real part of a complex one, which we haven't tested and which can change fast with the wavelength. The mean index doesn't rise from 656 nm to 486, where it is 2.35 and 2.16, so it has no Abbe number.", "Sunlight (AM1.5G) offers 52.1 mA/cm² above the band gap of 0.88 eV, of which a film 500 nm thick on a mirror, with no reflection at its front, absorbs 51.9. With only the radiative loss of a perfect absorber with that gap, a film's efficiency would be 28.2%. That is as uncertain as the absorption near the edge.", "The shift exceeds the gap that it corrects, so the strength of the absorption near the edge is uncertain. Where that absorption is strong, the index is uncertain too, even at long wavelengths. In a magnet one shift for all transitions is crude, and those within an ion's own shell, which colour many such crystals, are missing."]}, "run_times": {"this_property": ["HSE06 single point with band energies, 2 runs (24 atoms, 12 k-points, bands at 7 k-points, spin-polarised): 47 to 79 s each on 32 vCPUs (Intel Xeon).", "PBEsol+U single point, 6 runs (24 atoms, 6 k-points, spin-polarised): 17 to 24 s each on 4 vCPUs (Intel Xeon), summing to 2.2 min.", "PBEsol+U search for the lowest filling of the orbitals (24 atoms, 6 k-points, spin-polarised, light settings): 16 s on 4 vCPUs (Intel Xeon).", "r²SCAN+rVV10 single point with independent-particle optics (24 atoms, 144 k-points, 36-point k-mesh for the optics, 250 bands, k·p interpolation between the k-points, spin-polarised): 4.8 min on 16 vCPUs (Intel Xeon).", "r²SCAN+rVV10 single point with independent-particle optics (24 atoms, 144 k-points, 1 k-point for the optics, 41 empty bands, spin-polarised): 5.2 min on 16 vCPUs (Intel Xeon).", "Together these used 3.9 vCPU-hours."]}}